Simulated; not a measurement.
{"material": "amorphous SiO₂/largely crystalline HfO₂ with an oxide layer of 75% Pa and 25% Nb", "family": "dipole layers between amorphous silica and largely crystalline hafnia", "design": {"dopant": "Nb", "codopant": "Pa", "share": 75}, "added_cations_1e14_per_cm2": {"Nb": 1.81, "Pa": 5.44}, "method": "Learned potentials made this structure. NEP89 quenched the two films, and PET-MAD relaxed them, and then, with every mass set to 25 u, melted the middle of the stack at 5000 K, held it at 3200 K for 4.5 ps, cooled it to 1400 K in 9 ps and then to 100 K, and relaxed it. r²SCAN at 500 eV (PAW, Γ point, dipole correction) then relaxed it for up to 12 steps, towards 0.12 eV/Å. Atoms tagged 0 stayed where the potentials put them, and those tagged 2 moved as one body. The undoped stacks' and crystalline oxides' values were calculated beforehand in the DFT code, with the same PAW files. A threshold shift is the vacuum step of a blank, which is the same stack with a layer of HfO₂, less this stack's.", "check_against_measurements": "This method missed its check: for six elements, differences between mean shifts were 0.32 V off, where 0.25 was allowed and predicting no change gives 0.44. That supports a large change's direction, and not its size. The other quantities are unchecked. No measured shift was compared for Nb. No measured shift was compared for Pa.", "limits": "There is no silicon channel, gate metal or fixed charge, and the layer was put at the interface by hand. The potentials have no explicit long-range electrostatics. PET-MAD's energies favour large dipoles more than r²SCAN's do, so it probably exaggerates differences between layers. The slab's free faces can set its gap. The melt's height is fixed by an assumed volume for each oxide, which the added thickness mostly repeats.", "note": "This is one small glass. Its step scatters from glass to glass by 0.6 to 1.2 V, depending on the layer, so only the mean of many is a prediction. A state's shares are as the DFT code divides it among the atoms, and another division would give other shares.", "zero_of_the_shifts": "The blank only adds HfO₂ to HfO₂, which should shift nothing, yet its vacuum step lies 0.26 ± 0.05 V from that of the stack with no layer, for an unknown cause. So the zero of these shifts is unsure by about that much, and those from the blank were mostly more negative than the measured ones. This layer's mean shift is negative from the blank and positive from the stack with no layer, so the calculation doesn't show which way it moves a threshold.", "threshold_shift_of_all_cells_V": {"mean": -0.155, "standard_error": 0.06, "cells": 128, "mean_from_the_stack_with_no_layer": 0.11}, "r2SCAN": {"vacuum_step_hafnia_less_silica_eV": -1.89, "slab_gap_eV": 2.976, "highest_filled_state_shares": {"Si": 0.0, "O": 0.94, "Hf": 0.03, "Pa": 0.02, "Nb": 0.0}, "lowest_empty_state_shares": {"Si": 0.0, "O": 0.14, "Hf": 0.02, "Pa": 0.84, "Nb": 0.0}, "threshold_shift_V": 0.411, "largest_force_left_eV_per_angstrom": 0.6, "dopants": {"Nb": {"effective_coordination_number": 3.91, "oxygen_bond_angstrom": 1.859, "share_of_its_oxygens_on_Si": 0.38, "share_of_its_oxygens_on_Hf": 0.38}, "Pa": {"effective_coordination_number": 6.16, "oxygen_bond_angstrom": 2.201, "share_of_its_oxygens_on_Si": 0.13, "share_of_its_oxygens_on_Hf": 0.77}}, "Si_O_Si_bridges": 44, "oxygens_on_one_Si": 8, "O_O_bonds": 0}, "structure_from_the_learned_potentials": {"cell_angstrom": [10.5, 10.5, 30.0], "elements": "Si O Si O O O O O O Si O O Si O O O Si O O O Si O O O Si O O O O O Si O Si Si Si Si Si Si O O O O O Si Si O O O Si O O Si O Si Si O O Si O Si O O O O Si O O O O O Si O O Hf O O O O O O O O Hf Hf O Hf O O Hf O O O O O O O O O Hf Hf Hf Hf Hf Hf Hf O Hf O O O O O Hf Hf Hf Hf O O O Hf O O O Hf O O O Hf O O O O O Hf Hf O O O O Hf O Hf O O O Pa O Pa O O O Pa O Pa O O O O O Pa Nb O O Pa O O O O O O Nb O", "tags": "0010100110000100011111110000010100001110001101101101011001100100011011102112212211121121212121122212121112211112112122112222112222121221121212211111111111111111111111111111", "positions_angstrom": [[4.132, 8.754, 6.025], [2.688, 8.373, 5.323], [9.08, 9.796, 12.679], [7.721, 10.191, 6.386], [5.728, 6.407, 18.048], [3.812, 10.216, 6.633], [1.936, 1.716, 6.144], [3.993, 2.965, 10.28], [2.302, 8.121, 12.657], [5.612, 3.394, 6.737], [0.353, 2.418, 8.233], [10.269, 0.332, 6.74], [8.254, 7.881, 8.561], [9.546, 2.638, 10.429], [8.756, 3.938, 7.996], [3.432, 5.638, 8.443], [9.342, 2.672, 8.827], [1.636, 1.654, 10.626], [1.254, 5.821, 12.698], [6.626, 2.294, 10.577], [1.484, 7.133, 13.66], [5.791, 4.773, 10.684], [5.763, 0.921, 12.599], [1.272, 6.499, 10.014], [0.407, 1.832, 6.695], [3.043, 1.366, 8.413], [9.001, 9.326, 8.543], [4.945, 4.82, 6.314], [0.233, 7.231, 5.645], [8.988, 8.336, 11.981], [9.237, 6.753, 6.083], [3.4, 7.808, 10.114], [8.638, 3.799, 6.369], [2.546, 6.866, 9.068], [3.883, 5.871, 6.888], [1.753, 7.31, 6.171], [0.636, 5.618, 11.204], [4.393, 0.189, 12.148], [4.377, 6.496, 12.148], [9.83, 2.774, 5.868], [2.514, 5.866, 5.993], [5.71, 3.415, 8.341], [0.124, 10.245, 12.787], [0.516, 2.69, 11.187], [7.04, 8.724, 6.167], [7.837, 8.086, 16.503], [2.545, 10.055, 19.103], [8.46, 1.379, 8.349], [5.536, 3.348, 9.955], [8.205, 0.373, 11.797], [4.424, 7.41, 6.913], [8.368, 6.975, 11.432], [5.634, 8.903, 5.363], [5.699, 5.585, 12.084], [7.111, 1.551, 11.957], [9.16, 6.843, 7.706], [8.917, 5.226, 5.656], [3.117, 1.625, 9.983], [7.823, 7.279, 9.949], [3.354, 1.25, 6.845], [6.888, 8.104, 7.689], [9.534, 5.852, 11.324], [7.098, 3.296, 6.072], [4.581, 2.198, 6.333], [8.854, 0.055, 7.499], [3.994, 0.421, 10.594], [4.623, 9.084, 12.193], [1.863, 7.658, 7.79], [7.067, 6.447, 12.232], [5.609, 4.576, 13.379], [3.649, 7.884, 11.734], [8.114, 7.74, 5.42], [9.229, 1.465, 24.622], [3.932, 6.668, 17.026], [0.109, 1.424, 20.838], [6.42, 1.462, 24.672], [9.23, 4.967, 24.62], [8.191, 8.507, 21.124], [1.49, 3.214, 22.861], [3.986, 8.463, 24.623], [2.48, 6.508, 14.843], [0.359, 3.213, 19.044], [1.464, 4.954, 19.339], [0.024, 10.212, 24.249], [2.913, 3.25, 18.986], [1.43, 1.445, 19.295], [3.98, 1.47, 24.618], [7.978, 3.11, 18.926], [7.858, 1.464, 23.15], [5.37, 8.361, 20.14], [4.021, 6.713, 22.664], [5.411, 1.41, 20.298], [9.236, 8.465, 24.623], [10.301, 0.889, 15.475], [5.414, 3.449, 18.338], [3.977, 4.967, 24.624], [6.419, 4.963, 24.674], [4.015, 3.22, 22.664], [7.122, 5.044, 18.978], [5.274, 6.714, 24.249], [3.63, 3.047, 17.041], [2.609, 4.965, 23.148], [9.401, 3.142, 20.546], [9.49, 6.851, 20.565], [4.165, 6.753, 20.574], [6.74, 3.214, 22.86], [0.027, 6.714, 24.245], [8.472, 9.62, 14.165], [4.958, 8.378, 16.548], [8.13, 1.502, 21.066], [8.082, 4.908, 20.85], [9.266, 3.213, 22.666], [9.073, 9.929, 15.974], [0.928, 8.656, 18.558], [7.857, 4.964, 23.149], [4.093, 10.104, 20.437], [9.269, 10.212, 22.665], [1.171, 4.964, 24.671], [5.517, 5.142, 20.435], [9.229, 10.282, 20.517], [1.17, 1.463, 24.677], [6.426, 8.465, 24.675], [6.744, 10.213, 22.857], [5.27, 3.214, 24.247], [8.457, 5.281, 17.303], [7.379, 0.306, 16.575], [6.745, 6.715, 22.863], [5.277, 10.212, 24.248], [1.494, 10.214, 22.861], [4.02, 10.211, 22.666], [0.091, 8.583, 20.437], [9.27, 6.715, 22.663], [2.491, 2.961, 15.122], [2.613, 8.465, 23.149], [2.606, 1.464, 23.15], [2.886, 1.403, 20.919], [2.861, 4.976, 21.015], [1.496, 6.716, 22.855], [5.079, 10.257, 18.466], [0.02, 3.213, 24.249], [0.001, 0.034, 18.721], [7.862, 8.464, 23.15], [1.177, 8.462, 24.672], [8.018, 6.902, 19.163], [1.056, 4.143, 10.768], [9.363, 6.506, 16.028], [4.83, 1.536, 16.548], [3.571, 10.098, 16.84], [3.195, 0.794, 13.032], [0.053, 4.796, 15.107], [2.359, 9.98, 15.219], [4.493, 3.213, 20.497], [0.355, 6.636, 18.827], [6.666, 8.458, 18.296], [4.067, 4.845, 16.186], [0.098, 7.507, 14.401], [8.076, 5.415, 14.565], [2.328, 1.423, 17.321], [0.411, 2.546, 12.778], [6.656, 1.661, 17.886], [1.835, 4.705, 15.343], [7.701, 2.669, 13.009], [3.0, 8.404, 21.057], [1.331, 1.02, 14.053], [6.953, 3.074, 15.937], [2.506, 8.16, 17.317], [1.718, 4.78, 17.167], [0.086, 5.023, 20.806], [7.794, 10.144, 18.999], [10.27, 8.552, 16.916], [7.117, 3.89, 14.338], [3.198, 6.248, 18.888]]}, "structure_after_r2SCAN": {"cell_angstrom": [10.5, 10.5, 30.0], "elements": "Si O Si O O O O O O Si O O Si O O O Si O O O Si O O O Si O O O O O Si O Si Si Si Si Si Si O O O O O Si Si O O O Si O O Si O Si Si O O Si O Si O O O O Si O O O O O Si O O Hf O O O O O O O O Hf Hf O Hf O O Hf O O O O O O O O O Hf Hf Hf Hf Hf Hf Hf O Hf O O O O O Hf Hf Hf Hf O O O Hf O O O Hf O O O Hf O O O O O Hf Hf O O O O Hf O Hf O O O Pa O Pa O O O Pa O Pa O O O O O Pa Nb O O Pa O O O O O O Nb O", "tags": "0010100110000100011111110000010100001110001101101101011001100100011011102112212211121121212121122212121112211112112122112222112222121221121212211111111111111111111111111111", "positions_angstrom": [[4.132, 8.754, 6.025], [2.688, 8.373, 5.323], [9.096, 9.74, 12.622], [7.721, 10.191, 6.386], [5.625, 6.054, 17.969], [3.812, 10.216, 6.633], [1.936, 1.716, 6.144], [4.051, 2.901, 10.325], [2.341, 8.021, 12.633], [5.612, 3.394, 6.737], [0.353, 2.418, 8.233], [10.269, 0.332, 6.74], [8.254, 7.881, 8.561], [9.575, 2.61, 10.429], [8.756, 3.938, 7.996], [3.432, 5.638, 8.443], [9.342, 2.672, 8.827], [1.682, 1.59, 10.62], [1.355, 5.697, 12.708], [6.687, 2.278, 10.556], [1.58, 7.021, 13.662], [5.842, 4.764, 10.599], [5.835, 0.84, 12.534], [1.305, 6.467, 10.042], [0.407, 1.832, 6.695], [3.043, 1.366, 8.413], [9.001, 9.326, 8.543], [4.945, 4.82, 6.314], [0.233, 7.231, 5.645], [9.013, 8.269, 11.971], [9.237, 6.753, 6.083], [3.409, 7.826, 10.082], [8.638, 3.799, 6.369], [2.546, 6.866, 9.068], [3.883, 5.871, 6.888], [1.753, 7.31, 6.171], [0.692, 5.555, 11.214], [4.476, 0.122, 12.064], [4.41, 6.448, 12.062], [9.83, 2.774, 5.868], [2.514, 5.866, 5.993], [5.71, 3.415, 8.341], [0.155, 10.162, 12.693], [0.554, 2.63, 11.166], [7.04, 8.724, 6.167], [7.87, 7.932, 16.4], [2.631, 9.788, 18.884], [8.46, 1.379, 8.349], [5.577, 3.313, 9.945], [8.254, 0.317, 11.718], [4.424, 7.41, 6.913], [8.414, 6.914, 11.415], [5.634, 8.903, 5.363], [5.737, 5.549, 12.001], [7.178, 1.507, 11.917], [9.16, 6.843, 7.706], [8.917, 5.226, 5.656], [3.167, 1.579, 9.979], [7.864, 7.24, 9.944], [3.354, 1.25, 6.845], [6.888, 8.104, 7.689], [9.598, 5.805, 11.359], [7.098, 3.296, 6.072], [4.581, 2.198, 6.333], [8.854, 0.055, 7.499], [4.057, 0.345, 10.519], [4.666, 9.019, 12.174], [1.863, 7.658, 7.79], [7.114, 6.378, 12.204], [5.615, 4.522, 13.265], [3.682, 7.838, 11.692], [8.114, 7.74, 5.42], [9.225, 1.159, 24.407], [3.84, 6.395, 16.839], [0.133, 1.136, 20.618], [6.416, 1.156, 24.457], [9.226, 4.661, 24.405], [8.193, 8.217, 20.899], [1.486, 2.907, 22.646], [3.981, 8.157, 24.408], [2.635, 6.364, 14.79], [0.393, 2.919, 18.812], [1.455, 4.685, 19.075], [0.02, 9.906, 24.034], [2.936, 3.04, 18.708], [1.455, 1.164, 19.057], [3.976, 1.164, 24.403], [8.045, 2.825, 18.759], [7.854, 1.158, 22.934], [5.372, 8.045, 20.02], [4.017, 6.406, 22.448], [5.422, 1.107, 20.125], [9.232, 8.159, 24.408], [10.531, 0.586, 15.44], [5.487, 3.12, 18.295], [3.973, 4.661, 24.409], [6.415, 4.657, 24.458], [4.011, 2.914, 22.448], [7.09, 4.676, 18.763], [5.27, 6.408, 24.034], [3.839, 2.724, 16.815], [2.605, 4.659, 22.932], [9.44, 2.864, 20.332], [9.462, 6.53, 20.357], [4.193, 6.448, 20.373], [6.736, 2.908, 22.644], [0.023, 6.408, 24.03], [8.508, 9.606, 14.118], [4.997, 8.048, 16.474], [8.12, 1.172, 20.782], [8.092, 4.602, 20.659], [9.262, 2.906, 22.45], [9.151, 9.793, 15.936], [0.986, 8.341, 18.405], [7.853, 4.658, 22.934], [4.128, 9.766, 20.256], [9.265, 9.906, 22.45], [1.167, 4.658, 24.455], [5.485, 4.809, 20.332], [9.273, 9.957, 20.313], [1.166, 1.157, 24.461], [6.422, 8.159, 24.46], [6.74, 9.907, 22.642], [5.266, 2.908, 24.032], [8.429, 5.008, 17.183], [7.79, 0.622, 16.516], [6.741, 6.409, 22.647], [5.273, 9.906, 24.032], [1.489, 9.908, 22.646], [4.016, 9.904, 22.451], [0.105, 8.256, 20.26], [9.266, 6.409, 22.448], [2.575, 2.733, 14.996], [2.608, 8.159, 22.934], [2.602, 1.158, 22.935], [2.898, 1.157, 20.692], [2.85, 4.636, 20.793], [1.492, 6.41, 22.64], [5.226, 9.868, 18.328], [0.016, 2.906, 24.034], [0.072, -0.271, 18.532], [7.858, 8.158, 22.935], [1.173, 8.156, 24.457], [7.943, 6.57, 19.008], [1.098, 4.085, 10.76], [9.452, 6.281, 16.016], [4.988, 1.132, 16.532], [3.644, 9.828, 16.676], [3.28, 0.753, 12.935], [0.151, 4.605, 15.006], [2.538, 9.785, 15.0], [4.39, 2.965, 20.293], [0.278, 6.339, 18.574], [6.644, 8.034, 18.119], [4.049, 4.574, 16.026], [0.203, 7.377, 14.418], [8.146, 5.406, 14.567], [2.458, 1.161, 17.127], [0.49, 2.453, 12.762], [6.736, 1.158, 18.166], [1.941, 4.506, 15.133], [7.755, 2.575, 13.005], [2.985, 8.11, 20.843], [1.421, 0.852, 13.924], [6.596, 3.176, 15.758], [2.499, 7.944, 17.081], [1.745, 4.703, 16.953], [0.098, 4.734, 20.571], [7.841, 9.819, 18.748], [10.268, 8.296, 16.851], [7.113, 3.879, 14.245], [3.102, 6.065, 18.738]]}, "run_times": ["melt and quench of 2 cells with the learned potential PET-MAD, 64 runs (172 atoms): 2,257 to 5,533 s each on 4 vCPUs (AMD EPYC, Intel Xeon).", "r²SCAN relaxation, 128 runs (172 atoms): 308 to 2,374 s each on 16 vCPUs (AMD EPYC, Intel Xeon).", "HSE06 single point, 4 runs (172 atoms): 555 to 691 s each on 16 vCPUs (AMD EPYC)."]}